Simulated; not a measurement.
{"formula": "Fe2Pd8Au", "space_group": "Immm", "property": "relaxed structure and formation energy", "method": {"name": "r²SCAN", "program": "dft", "known_error": "On magnetic metals in our tests, it missed measured formation enthalpies by 0.08 eV per atom and volumes by 2% on average. Its competing phases and elements may have used any of our builds. Put on one zero, their energies agreed within 0.13 meV per atom in nine of ten, but about one magnetic run in fifty ended in another state."}, "notes": ["A learned potential took the relaxation's first steps, and DFT finished it. No distortion of lower symmetry was looked for, except any that an order of spins or orbitals brings, so the crystal may be unstable against one.", "The values with spin–orbit coupling rest on a further run, with no atom moved and the spins started along c. All the others leave it out.", "The hull is built from a list of measured and predicted phases of these elements, in the same method. Most of those were relaxed by a learned potential and then loosely by DFT, which in a few left the potential's cell as it was.", "In our tests the cohesive energies of 22 transition metals missed by 0.4 eV per atom on average, and a compound carries its elements' errors in proportion.", "The states at the Fermi level are averaged over about 0.1 eV.", "A label such as Pd1 counts that element's sites, in the structure's order.", "The formation energy is relative to ferromagnetic bcc Fe, fcc Pd (ferromagnetic in r²SCAN, unlike the real metal; the moments lower that metal by about 10 meV per Pd atom) and fcc Au.", "r²SCAN puts the magnetic metals Cr, Fe and Co too low in energy beside many of their compounds, so one that has been made can seem unstable, most of all where that element is among its competing phases. In our tests, the formation energies of CoSb, Co₂P, Zr₂Co, HfCo₂, FeGe, FeSi and Cr₃Si lay about 0.1 to 0.2 eV per atom above measured ones, but those of Pt's alloys with Cr or Fe (CrPt₃, FePt, FePt₃ and Fe₃Pt) lay about as far below.", "r²SCAN can give a metal moments that are too large, or that the real one lacks, and can choose the wrong order."], "structure": {"cell": {"a": 4.058, "b": 6.96, "c": 11.884}, "sites": [["Fe", "4i", 0, 0, 0.1928], ["Pd", "4g", 0, 0.1936, 0], ["Pd", "4j", 0.5, 0, 0.3451], ["Pd", "8l", 0, 0.2824, 0.3403], ["Au", "2c", 0.5, 0.5, 0]], "relaxed_in": "r²SCAN", "before_relaxation": {"source": "a calculated one from the Alexandria database", "space_group": "Immm", "cell": {"a": 4.092, "b": 7.025, "c": 11.975}, "sites": [["Fe", "4i", 0, 0, 0.1939], ["Pd", "4g", 0, 0.1934, 0], ["Pd", "4j", 0.5, 0, 0.3448], ["Pd", "8l", 0, 0.283, 0.3403], ["Au", "2c", 0.5, 0.5, 0]]}}, "values": {"formation_energy_eV_per_atom": -0.082, "energy_above_hull_meV_per_atom": 67, "cohesive_energy_eV_per_atom": 4.22, "band_gap_eV": 0.0, "states_at_fermi_level_per_eV_per_atom": 0.46, "unenhanced_sommerfeld_coefficient_mJ_per_K2_per_mol_of_atoms": 1.1, "density_g_per_cm3": 11.48, "volume_Å3_per_atom": 15.25, "magnetic_order": "ferromagnetic", "kind_of_order_is_decided_in_this_method": true, "net_moment_μB_per_formula_unit": 9.13, "formation_energy_with_spin_orbit_eV_per_atom": -0.083, "band_gap_with_spin_orbit_eV": 0.0, "states_at_fermi_level_with_spin_orbit_per_eV_per_atom": 0.49, "dimensions_of_bonding": 3, "is_polar": false, "nearest_neighbours_Å": {"Fe–Pd": 2.56, "Pd–Pd": 2.67, "Pd–Au": 2.73}, "neighbours": {"Fe": "10 Pd at 2.56 to 2.72 Å", "Pd1": "2 Fe at 2.66 Å, 7 Pd (1 at 2.70, 4 at 2.78 and 2 at 2.82 Å) and 2 Au at 2.94 Å", "Pd2": "8 Pd (2 at 2.67, 2 at 2.82 and 4 at 2.83 Å), 2 Fe at 2.72 Å and 2 Au at 2.74 Å [cuboctahedron]", "Pd3": "3 Fe (2 at 2.56 and 1 at 2.63 Å), 8 Pd at 2.67 to 3.03 Å and 1 Au at 2.73 Å", "Au": "12 Pd (4 at 2.73, 4 at 2.74 and 4 at 2.94 Å) [cuboctahedron]"}, "shortest_distances_of_other_pairs_Å": {"Fe–Au": 3.65}, "lowest_mixture_of_other_formulas": [{"formula": "Fe2Pd7", "space_group": "Fmmm", "share_of_atoms": 0.818, "formation_energy_eV_per_atom": -0.157, "structure_is_by_analogy": true}, {"formula": "PdAu", "space_group": "I4_1/amd", "share_of_atoms": 0.182, "formation_energy_eV_per_atom": -0.111, "structure_is_from": "our own calculations"}], "energy_above_that_mixture_meV_per_atom": 67}, "notes_on_the_results": {"notes": ["Another structure of this formula, one from Alexandria in space group C2/m, lies 60 meV per atom below the crystal. That structure has a formation energy of −0.142 eV per atom and 14.8 Å³ per atom, and is listed with 11 atoms in its primitive cell. On its own mesh of k-points, that structure's gap is zero in r²SCAN."]}, "run_times": {"relaxation_and_ground_state": ["The learned potential PET-OMat, first guess at the structure, which DFT may not use (11 atoms): 10 s on 4 vCPUs (AMD EPYC).", "r²SCAN single point, 6 runs (11 atoms): from 15 s (48 k-points, spin-polarised) to 68 s (192 k-points, spin-polarised, light settings) on 4 vCPUs (Intel Xeon), summing to 3.5 min.", "r²SCAN single point, 11 runs (spin-polarised): from 8 s (11 atoms, 288 k-points, light settings) to 96 s (22 atoms, 270 k-points) on 16 vCPUs (Intel Xeon), summing to 7.5 min.", "r²SCAN relaxation, 2 runs (spin-polarised): 36 s (11 atoms, 240 k-points, 7 steps) and 72 s (22 atoms, 270 k-points, 5 steps) on 16 vCPUs (Intel Xeon).", "r²SCAN single point (22 atoms, 270 k-points, spin-polarised): 9.8 min on 16 vCPUs (Intel Xeon).", "r²SCAN relaxation (22 atoms, 270 k-points, spin-polarised, 6 steps): 7.8 min on 32 vCPUs (AMD EPYC).", "r²SCAN single point with band energies (11 atoms, 540 k-points, bands at 233 k-points, spin-polarised): 65 s on 16 vCPUs (Intel Xeon).", "r²SCAN single point with density of states (11 atoms, 135 k-points, 1,080-point k-mesh for the density of states, spin-polarised): 14 s on 16 vCPUs (AMD EPYC).", "r²SCAN+SOC single point with density of states (11 atoms, 135 k-points, 1,080-point k-mesh for the density of states): 83 s on 16 vCPUs (Intel Xeon).", "Together these used 10 vCPU-hours."]}}